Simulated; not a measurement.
{"formula": "La3Zn3Ga8", "space_group": "C2/m", "property": "Bader charges", "method": {"name": "r²SCAN, with Bader's analysis of the density", "program": "our DFT code", "known_error": "In our tests on over 100 crystals, our DFT code's and VASP's mean charges of an element differed by 0.01 e in the median, and by about 0.3 e at most, in perchlorates, where our DFT code's match a calculation with all the electrons."}, "notes": ["Sites are numbered by element in the order of the structure's list, and are given only where an element's atoms differ by 0.05 e or more.", "A Bader charge is not an oxidation state: in a salt it's usually smaller, and in an alloy it also counts how the atoms share the space.", "Our own script averages the atoms' charges, and gives any maximum of the density on a bond between two like atoms of a non-metal or metalloid to those atoms.", "Electrons between the atoms, as in an electride, count as an atom's unless the density has a maximum there."], "values": {"mean_charges_e": {"La": 1.38, "Zn": -0.25, "Ga": -0.43}, "charges_of_unlike_sites_e": {"Zn1": -0.1, "Zn2": -0.32, "Ga1": -0.47, "Ga2": -0.39, "Ga3": -0.49, "Ga4": -0.35}, "mean_basin_volumes_Å3": {"La": 22.5, "Zn": 17.7, "Ga": 20.2}}, "structure": {"cell": {"a": 16.342, "b": 4.393, "c": 9.818, "beta": 126.81}, "sites": [["La", "2a", 0, 0, 0], ["La", "4i", 0.3165, 0, 0.3183], ["Zn", "2c", 0, 0, 0.5], ["Zn", "4i", 0.3372, 0, 0.7028], ["Ga", "4i", 0.1464, 0, 0.4176], ["Ga", "4i", 0.1494, 0, 0.8761], ["Ga", "4i", 0.3425, 0, 0.9671], ["Ga", "4i", 0.5014, 0, 0.2879]], "relaxed_in": "r²SCAN", "starting_structure": "a calculated one from the Alexandria database"}, "ground_state": {"method": "r²SCAN", "program": "our DFT code", "energy_above_hull_meV_per_atom": 84, "magnetic_order": "none"}, "run_times": {"this_property": ["Our DFT code, r²SCAN single point with Bader charges (14 atoms, 324 k-points): 28 s on 16 vCPUs (AMD EPYC)."]}}